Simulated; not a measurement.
{"formula": "Rb2CaPaS4", "space_group": "P2/m", "property": "relaxed structure and formation energy", "method": {"name": "r²SCAN+rVV10", "program": "dft", "known_error": "On compounds of Pa to Cm in our tests, with or without rVV10, it missed over 50 measured formation enthalpies by 0.07 to 0.08 eV per atom and 147 volumes by 2.2% on average. Its competing phases and elements may have used any of our builds. Put on one zero, their energies agreed within 0.13 meV per atom in nine of ten, but about one magnetic run in fifty ended in another state."}, "notes": ["A learned potential took the relaxation's first steps, and DFT finished it. No distortion of lower symmetry was looked for, except any that an order of spins or orbitals brings, so the crystal may be unstable against one.", "The values with spin–orbit coupling rest on a further run, with no atom moved and the spins started along c. All the others leave it out. With Pa to Cm we haven't tested the coupling's effect on the formation energy against measurement, and it can differ much between functionals and between programs.", "The hull is built from a list of measured and predicted phases of these elements, in the same method. Most of those were relaxed by a learned potential and then loosely by DFT, which in a few left the potential's cell as it was.", "In our tests the cohesive energies of Th to Cm missed by up to 1 eV per atom.", "A label such as Rb1 counts that element's sites, in the structure's order.", "The formation energy is relative to bcc Rb, fcc Ca, tetragonal Pa and orthorhombic S₈.", "Our list of phases has no other structure of this formula, so none was compared.", "Few compounds of Pa have been made, so a missing competing phase is likelier than usual.", "A partly filled 5f shell has several states in r²SCAN, and a calculation can end in one that is up to 0.1 eV per atom above the lowest, with another gap and another ranking of the magnetic orders.", "The moments on protactinium are the spins alone, without the orbital moment, which opposes the spin and is usually as large or larger. The real moments on protactinium, and their order, may be quite different, or they may vanish.", "Protactinium has no stable isotope, so this crystal is radioactive.", "Its gap is called direct or indirect in the zone of the magnetic cell, which is twice as large as the crystal's primitive cell and folds its bands. r²SCAN puts the filled 5f levels of protactinium too high and the empty ones too low, so the real gap may be much wider than r²SCAN's.", "With spin–orbit coupling a gap in r²SCAN+rVV10 is usually too narrow, so it needn't be nearer the real one than the gap without.", "r²SCAN+rVV10 can choose the wrong magnetic order, or give one to a crystal that really has none."], "structure": {"cell": {"a": 7.124, "b": 4.167, "c": 7.953, "beta": 107.51}, "sites": [["Rb", "1a", 0, 0, 0], ["Rb", "1e", 0.5, 0.5, 0], ["Ca", "1f", 0, 0.5, 0.5], ["Pa", "1g", 0.5, 0, 0.5], ["S", "2m", 0.2456, 0, 0.6945], ["S", "2n", 0.2777, 0.5, 0.304]], "relaxed_in": "r²SCAN+rVV10", "before_relaxation": {"source": "a calculated one from the Alexandria database", "space_group": "P2/m", "cell": {"a": 7.205, "b": 4.168, "c": 8.034, "beta": 107.35}, "sites": [["Rb", "1a", 0, 0, 0], ["Rb", "1e", 0.5, 0.5, 0], ["Ca", "1f", 0, 0.5, 0.5], ["Pa", "1g", 0.5, 0, 0.5], ["S", "2m", 0.2475, 0, 0.692], ["S", "2n", 0.2803, 0.5, 0.3068]]}}, "values": {"formation_energy_eV_per_atom": -1.95, "energy_above_hull_meV_per_atom": 0, "cohesive_energy_eV_per_atom": 4.83, "band_gap_eV": 0.71, "gap_is_direct": true, "least_direct_gap_eV": 0.71, "density_g_per_cm3": 4.21, "volume_Å3_per_atom": 28.14, "magnetic_order": "antiferromagnetic", "kind_of_order_is_decided_in_this_method": true, "net_moment_μB_per_formula_unit": 0.0, "formation_energy_with_spin_orbit_eV_per_atom": -1.948, "band_gap_with_spin_orbit_eV": 0.56, "dimensions_of_bonding": 3, "is_polar": false, "nearest_neighbours_Å": {"Pa–S": 2.71, "Ca–S": 2.86, "Rb–S": 3.26}, "neighbours": {"Rb1": "6 S (4 at 3.35 and 2 at 3.39 Å) [RbS₆ octahedron, angles 77 to 103°]", "Rb2": "6 S (2 at 3.26 and 4 at 3.30 Å) [RbS₆ octahedron, angles 75 to 105°]", "Ca": "6 S at 2.86 Å [CaS₆ octahedron, angles 83 to 97°]", "Pa": "6 S (2 at 2.71 and 4 at 2.79 Å) [PaS₆ octahedron, angles 83 to 97°]", "S1": "1 Pa at 2.71 Å, 2 Ca at 2.86 Å and 3 Rb (2 at 3.30 and 1 at 3.39 Å)", "S2": "2 Pa at 2.79 Å, 1 Ca at 2.86 Å and 3 Rb (1 at 3.26 and 2 at 3.35 Å)"}, "lowest_mixture_of_other_formulas": [{"formula": "Rb2PaS3", "space_group": "C2/m", "share_of_atoms": 0.75, "formation_energy_eV_per_atom": -1.767, "structure_is_from": "Alexandria"}, {"formula": "CaS", "space_group": "Fm-3m", "share_of_atoms": 0.25, "formation_energy_eV_per_atom": -2.485, "structure_is_from": "the Materials Project"}], "energy_above_that_mixture_meV_per_atom": -3}, "notes_on_the_results": {"notes": ["Through its 6 S, Ca shares edges with 2 Ca and 4 Pa. Through its 6 S, Pa shares edges with 4 Ca and 2 Pa. That count leaves out Rb.", "Spin–orbit coupling changes the gap by at most a third, and on average narrows the direct gaps by under a third of the least one, so the bands are taken not to be inverted by it."]}, "run_times": {"relaxation_and_ground_state": ["The learned potential PET-MAD, first guess at the structure, which DFT may not use (8 atoms): 12 s on 4 vCPUs (AMD EPYC).", "r²SCAN+rVV10 single point, 2 runs (8 atoms): 13 s (48 k-points, spin-polarised) and 21 s (144 k-points, light settings) on 4 vCPUs (Intel Xeon).", "r²SCAN+rVV10 single point, 6 runs (spin-polarised, light settings): from 5 s (8 atoms, 160 k-points) to 16 s (16 atoms, 80 k-points) on 16 vCPUs, summing to 66 s.", "r²SCAN+rVV10 relaxation (8 atoms, 168 k-points, spin-polarised, 5 steps): 18 s on 16 vCPUs (Intel Xeon).", "r²SCAN+rVV10 single point, 11 runs (spin-polarised): from 17 s (8 atoms, 180 k-points, light settings) to 2.7 min (32 atoms, 48 k-points) on 16 vCPUs, summing to 10 min.", "r²SCAN+rVV10 relaxation, 2 runs (spin-polarised, 4 steps): 2.4 min (16 atoms, 48 k-points) and 3.7 min (32 atoms, 25 k-points) on 16 vCPUs (Intel Xeon).", "r²SCAN+rVV10 single point with band energies, 3 runs (16 atoms, spin-polarised): from 54 s (36 k-points, bands at 12 k-points) to 84 s (96 k-points, bands at 123 k-points) on 16 vCPUs (Intel Xeon), summing to 3.4 min.", "r²SCAN+rVV10+SOC single point with band energies, 2 runs (16 atoms, 36 k-points): 32 s (with a search for the band edges over many further k-points) and 54 s (bands at 12 k-points) on 16 vCPUs.", "Together these used 6.1 vCPU-hours."]}}